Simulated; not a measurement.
{"formula": "Rb4Mg3H10", "space_group": "Cmce", "property": "point defect", "of": {"defect": "Cu on Mg's site", "site": ["Mg", "8f", 0, 0.1239, 0.844]}, "method": {"name": "r²SCAN supercell at one k-point, searched from several starting structures in PBEsol, corrected for its size, and set against HSE06's band edges", "program": "VASP 6.6.1, with our DFT code for the band edges and the permittivity, and pydefect 0.10.1 for the correction", "known_error": "Twenty-nine levels of Ti to Cu, nearly all in tetrahedral semiconductors, were 0.2 eV from measured ones on average, but both in gaps of over 3.5 eV were 0.8 too high; formation energies were 0.5 eV off for Schottky and Frenkel pairs, nearly all in halides, and a like calculation of neutral oxygen vacancies was 0.8 eV off."}, "notes": ["Where Cu has a partly filled d or f shell, its levels are less sure, since r²SCAN misplaces such a shell.", "The remaining notes are on the crystal's structure and ground state.", "The gap in r²SCAN is typically 20 to 30% too narrow, by our tests."], "caution": "Some of these results are doubtful; see the notes after them.", "structure": {"cell": {"a": 6.004, "b": 14.091, "c": 13.393}, "sites": [["Rb", "8f", 0, 0.04, 0.3611], ["Rb", "8f", 0, 0.243, 0.1042], ["Mg", "4a", 0, 0, 0], ["Mg", "8f", 0, 0.1239, 0.844], ["H", "8e", 0.25, 0.3856, 0.25], ["H", "8f", 0, 0.0252, 0.1447], ["H", "8f", 0, 0.2426, 0.3554], ["H", "16g", 0.2135, 0.0988, 0.9616]], "relaxed_in": "r²SCAN", "starting_structure": "a calculated one from the Materials Project"}, "values": {"host_band_gap_eV": 4.46, "stable_charges": [3, 1, 0, -1], "further_charges_may_be_stable": true, "transition_levels": [{"charges": "+3/+1", "above_valence_band_eV": 0.68, "below_conduction_band_eV": 3.78}, {"charges": "+1/0", "above_valence_band_eV": 2.35, "below_conduction_band_eV": 2.11}, {"charges": "0/-1", "above_valence_band_eV": 2.49, "below_conduction_band_eV": 1.97}], "formation_energy_with_fermi_level_at_valence_band_top_eV": {"+3": -1.26, "+2": -0.53, "+1": 0.11, "0": 2.46, "-1": 4.95}, "formation_energy_with_fermi_level_in_mid_gap_eV": 2.34, "growth_for_these_energies": {"chemical_potentials_from_elements_at_0_K_eV": {"Cu": -0.28, "Mg": 0.0}, "in_equilibrium_with": ["elemental Mg", "solid Rb₂MgH₄ (structure by analogy)", "solid Mg₂Cu from the Materials Project"]}, "unpaired_electrons": {"+3": 0, "+1": 0, "0": 1, "-1": 0}, "capture_of_a_carrier": {"charge_before": 0, "captures": "hole", "zero_phonon_line_eV": 2.35, "relaxation_energy_eV": 1.58, "mean_phonon_energy_meV": 97, "huang_rhys_factor": null, "classical_barrier_to_nonradiative_capture_eV": 0.1, "emission_peak_if_radiative_eV": null, "emission_width_at_300_K_eV": null}}, "ground_state": {"method": "r²SCAN", "program": "our DFT code", "energy_above_hull_meV_per_atom": 0, "magnetic_order": "none"}, "notes_on_the_results": {"notes": ["Charges from +3 to −3 were calculated, in a supercell of 102 atoms whose images lie 11.4 Å apart. There, at one mean-value k-point, away from Γ, VASP relaxed 25 defect structures with PBEsol, and then, with r²SCAN, the best at each charge that the defect held. A relaxation stops, often at its first step in the second functional, once it is predicted to gain under 4 meV more in the first or 8 meV in the second, and that gain is counted. One that runs out of steps may have up to 50 meV left. The size correction (after Kumagai and Oba) uses a static permittivity of 6.8 to 10.8 by axis. Of two sites it is on the one that is lowest at a charge of −1, by 0.09 eV in PBEsol. Its other charges were started only there, and on another site its levels may differ.", "Aligned by the mean electrostatic potential, HSE06's valence-band top lies 0.39 eV below r²SCAN's, and its conduction-band bottom 0.12 eV above r²SCAN's, whose gap is 3.95 eV with the supercell's settings. Unless it is said below, a deep level stays put while those edges move, so its depth changes by that edge's shift.", "The level (+3/+1) takes more than one electron at once, but there the charge +2 lies 0.05 eV higher, so near that a negative U isn't shown.", "At a charge of −1, it has 4 H at 1.63 to 1.79 Å, where Mg had 6 H at 1.89 to 2.11 Å (of which 2 H are now 3.02 to 3.13 Å away), and lies 0.6 Å off the site. At a charge of 0, with one unpaired electron and 56% of the atoms' spin on one Cu, it has 5 H at 1.62 to 1.76 Å, where Mg had 6 H at 1.89 to 2.11 Å (of which 1 H is now 2.81 Å away). At a charge of +1, it has 5 H at 1.60 to 1.72 Å, where Mg had 6 H at 1.89 to 2.11 Å (of which 1 H is now 2.99 Å away), and lies 0.7 Å off the site, and one H atom has moved 1.3 Å towards the defect's site, and two H have formed a bond of 0.82 Å. At a charge of +3, it has 6 H at 1.55 to 1.92 Å, where Mg had 6 H at 1.89 to 2.11 Å, and lies 0.4 Å off the site, and 2 H atoms have moved 1.9 Å towards the defect's site, and two H have formed a bond of 0.86 Å.", "By these energies the crystal can't form from H₂ at 1000 K and 1 bar (−0.71 eV for H), so the growth that needs the least of that gas is taken, whether or not it is the best.", "At a charge of 0 the defect can capture a hole from the valence-band top, which frees 2.35 eV. The atoms then move, by 6.9 amu^½ Å in mass-weighted distance, and give 1.58 eV to phonons, so the emission peaks at 0.78 eV. Of that relaxation, 0.33 eV is the correction for the cell's size, mostly for the ions' polarisation beyond it. The motion and its forces are only those within the cell. By the forces that set off that motion, the phonons' mean energy is 97 meV, and so the Huang–Rhys factor is 16. That makes the band 0.92 eV wide at half its height in the cold, and 0.94 eV at 300 K. The two states' parabolas cross 0.10 eV up, which is the classical barrier to capture without light. Any error in HSE06's gap passes into these energies. Stiff modes rule the phonons' mean energy, and far softer ones the atoms' motion, so that Huang–Rhys factor can't be trusted. This isn't the light of a transition within Cu's own d or f shells, which wasn't calculated. By these energies so much of what the capture frees goes to phonons that it would hardly give light, so its peak and width are only for information. The hole is taken from its band's edge, though by this method it first traps itself in this crystal, by 0.47 eV, which would lower the zero-phonon line by as much. In our tests in GaN, this method's emission peaks were 0.15 to 0.9 eV too low.", "With the Fermi level less than 0.42 eV above the valence-band top its energy is below zero, so it would form until it had pushed the Fermi level back.", "The size correction reaches 1.7 eV, so the energy at a charge of +3 is less sure. The charge 0 is stable by only 0.07 eV, which is within this method's error, so it may not be stable at all. No charge more positive than +3 was calculated, though it may reach one, so a level may be missing, and the formation energy too high. Each charge's spin was chosen at a k-point that splits degenerate levels, and in PBEsol unless another came close there, so a higher one may be the true one. Only the nearest neighbours are listed, so longer bonds may be left out. HSE06 often makes so wide a gap too narrow, by a few tenths of an eV or, in the widest, by over 2 eV, so levels may lie further from one edge or both than is given, and one just inside the true gap may be missed. The edges' error also passes into the formation energies of charged states, and of those with a shallow or localised carrier."]}, "run_times": {"this_property": ["Our DFT code, r²SCAN single point (34 atoms, 16 k-points): 17 s on 4 vCPUs (Intel Xeon).", "Our DFT code, HSE06 single point with band energies (34 atoms, 12 k-points, bands at 4 k-points): 3.0 min on 16 vCPUs (Intel Xeon).", "Our DFT code, r²SCAN single point with band energies (34 atoms, 40 k-points, bands at 4 k-points): 16 s on 16 vCPUs (Intel Xeon).", "Our DFT code, r²SCAN DFPT Γ-point phonons, permittivity and Born charges with their ground state (34 atoms, 16 k-points, further k-points of its own for the field's response): 1.7 min on 16 vCPUs (Intel Xeon).", "pydefect, finite-size charge corrections, 29 runs: 2 to 4 s each on 4 vCPUs (AMD EPYC), summing to 86 s.", "Its runs, timed or not, include those on the perfect crystal, and any on an element, but not those behind its hull of competing phases."]}}